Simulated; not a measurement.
{"formula": "Mg2HfVO6", "space_group": "P1", "property": "magnetic ground state among collinear orders", "method": {"name": "r²SCAN+U (U = 1 eV on V)", "program": "dft", "known_error": "On oxides and halides with a U in our tests, it told rightly whether a magnet has a net moment or is an antiferromagnet in 158 of 184, missed measured ordered moments by 0.3 μB on average, and gave an order to 10 of 11 that really have none. Its competing phases and elements may have used one too. Put on one zero, their energies agreed within 0.13 meV per atom in nine of ten, but about one magnetic run in fifty ended in another state."}, "notes": ["The moments are spins alone, and a site's is that within a sphere whose radius is about 0.4 of its atom's shortest bond.", "A label such as O4 counts that element's sites, in the structure's order.", "The values with spin–orbit coupling rest on a further run, with no atom moved and the spins started along c. All the others leave it out.", "A U can give moments to a compound with one d electron that really has none, as it does the metal SrVO₃, and VO₂, whose ions really pair."], "caution": "Some of these results are doubtful; see the notes after them.", "structure": {"cell": {"a": 5.127, "b": 5.143, "c": 5.49, "alpha": 62.16, "beta": 62.52, "gamma": 60.53}, "sites": [["Mg", "1a", 0, 0, 0], ["Mg", "1a", 0.4958, 0.5109, 0.498], ["Hf", "1a", 0.7915, 0.789, 0.6364], ["V", "1a", 0.2925, 0.3032, 0.1247], ["O", "1a", 0.0861, 0.4031, 0.833], ["O", "1a", 0.176, 0.9311, 0.3206], ["O", "1a", 0.3931, 0.6885, 0.8268], ["O", "1a", 0.5478, 0.2038, 0.3158], ["O", "1a", 0.6733, 0.0951, 0.8295], ["O", "1a", 0.9113, 0.5807, 0.3161]], "relaxed_in": "r²SCAN+U (U = 1 eV on V)", "starting_structure": "a calculated one from the Alexandria database"}, "values": {"magnetic_order": "ferromagnetic", "kind_of_order_is_decided_in_this_method": false, "net_moment_μB_per_formula_unit": 1.0, "magnetisation_T": 0.11, "site_moments_μB": {"V": 0.77, "O4": -0.05}, "with_spin_orbit": {"sizes_of_spin_moments_μB": {"V": 0.77}, "net_spin_moment_μB_per_formula_unit": 1.0}, "without_it_on_the_same_k_points": {"sizes_of_spin_moments_μB": {"V": 0.77}, "net_spin_moment_μB_per_formula_unit": 1.0}, "list_of_orders": [{"order": "spins opposed in all of the V–V pairs at 5.13 Å, all at 5.14 Å and half at 5.49 Å", "energy_meV_per_magnetic_atom": 0.0}, {"order": "parallel spins", "energy_meV_per_magnetic_atom": 0}, {"order": "spins opposed in none of the V–V pairs at 5.13 Å, none at 5.14 Å and all at 5.49 Å", "energy_meV_per_magnetic_atom": 0.2}, {"order": "spins opposed in none of the V–V pairs at 5.13 Å, all at 5.14 Å and half at 5.49 Å", "energy_meV_per_magnetic_atom": 0.3}]}, "ground_state": {"method": "r²SCAN+U", "program": "dft", "energy_above_hull_meV_per_atom": 66}, "notes_on_the_results": {"notes": ["By their coarse meshes of k-points, the list's energies can be several meV off.", "The lowest orders that were compared lie within 1 meV per magnetic atom of each other, so in this method the crystal would order only below about 10 K, if at all, unless other pairs of spins couple more strongly.", "The magnetic order is undecided, since the lowest states are too close to rank with confidence. One of them has opposed spins and no net moment, and the values are for another.", "This is the lowest state found from 11 collinear starts. The list's distances and energies, per V, are from rougher runs with fewer k-points, on the structure relaxed from parallel spins. With the full k-points, and relaxed only where that promised a gain, the best other state lies within 0.1 meV per V of it. The gap depends on the order: in r²SCAN+U and on the same k-points, another state, with opposed spins and no net moment, has a gap that is 0.13 eV wider. In the rougher runs, an opposed order at +0.7 meV per V has a gap in r²SCAN+U that is 0.18 eV wider than parallel spins'. The list leaves out further states, from +0.5 up.", "The electrons with a U may settle in several states, and this is the lowest that a search found in this cell."]}}